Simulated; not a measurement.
{"formula": "Ba2AlTe3O12", "space_group": "R-3m", "property": "orbital make-up of the electronic states", "method": {"name": "r²SCAN, with Löwdin's projections of the states", "program": "our DFT code", "known_error": "In our tests on 61 crystals, our DFT code and VASP agreed within 0.05 eV on a centre and 1 point on a share nine times in ten, but another choice of orbitals often changes a share by 10 to 60% of itself, and typically moves a centre by 0.1 eV, or by 0.3 for an early metal's d and 0.7 for a metal's p."}, "notes": ["Our DFT code projects the states on free atoms' orbitals, made orthogonal by Löwdin's method, and our own script averages over energy, so counts and shares are approximate.", "A shell's centre is the mean energy of the middle 80% of its filled states, over all its element's atoms, and its marks are the means around their 10% and 90% points. Its count includes its share of the bonds, so a formally empty shell has one too.", "Energies are from the Fermi level, and states are counted down to −12 eV, or −17 for Ba 5p and Te 5s. A shell may have gaps between its marks, so its centre is a mean and needn't be a level. Weight in a distant band can pull a mark far out, and the centre too.", "Densities of states are of both spins, and are converged to about 5%, except beside narrow peaks and in dips. Those at the Fermi level are averaged over about 0.1 eV, so beside a steep edge they take in its tail.", "The rest of the states lies in shells that aren't named, such as most elements' outer s, or in no orbital, as between the atoms. Most metals' empty p shells aren't projected on, so their neighbours' counts and shares take in part of that weight.", "The empty d shell of Ba is projected on for the shares, and not for the counts.", "The d shell of Ba is wide enough to take in part of the neighbours' states, so its weight at the Fermi level can be too high.", "These states are calculated without spin–orbit coupling, which would split Ba 5p and Te 5p."], "caution": "Some of these results are doubtful; see the notes after them.", "values": {"filled_shells": {"Ba 5p": {"electrons_per_atom": 6.0, "centre_eV": -14.72, "lower_mark_eV": -14.8, "upper_mark_eV": -14.6}, "Al 3p": {"electrons_per_atom": 0.6, "centre_eV": -6.97, "lower_mark_eV": -8.9, "upper_mark_eV": -4.8}, "Te 5s": {"electrons_per_atom": 0.9, "centre_eV": -11.98, "lower_mark_eV": -14.0, "upper_mark_eV": -2.3}, "Te 5p": {"electrons_per_atom": 1.3, "centre_eV": -8.59, "lower_mark_eV": -10.1, "upper_mark_eV": -6.1}, "O 2p": {"electrons_per_atom": 4.9, "centre_eV": -5.51, "lower_mark_eV": -8.6, "upper_mark_eV": -3.7}}, "states_at_the_fermi_level_per_eV_per_atom": 0.12, "mean_states_per_eV_per_atom_in_ranges_from_the_fermi_level": {"−1.5 to 0 eV": 0.037, "−0.3 to 0 eV": 0.086, "0 to 0.3 eV": 0.17, "0 to 1.5 eV": 0.17}, "shares_at_the_fermi_level_percent": {"O 2p": 51, "Te 5s": 33, "Te 5p": 2, "Ba 5d": 1, "Al 3p": 1, "the rest": 12}, "states_at_the_fermi_level_per_eV_per_atom_of_its_element": {"Ba 5d": 0.015, "Al 3p": 0.018, "Te 5s": 0.24, "Te 5p": 0.013, "O 2p": 0.093}}, "structure": {"cell": {"a": 7.29, "c": 16.944}, "sites": [["Ba", "6c", 0, 0, 0.349], ["Al", "3a", 0, 0, 0], ["Te", "9d", 0.5, 0, 0.5], ["O", "18h", 0.1275, 0.8725, 0.9413], ["O", "18h", 0.1297, 0.8703, 0.1996]], "relaxed_in": "r²SCAN", "starting_structure": "a calculated one from the Alexandria database"}, "ground_state": {"method": "r²SCAN", "program": "our DFT code", "energy_above_hull_meV_per_atom": 111, "magnetic_order": "none"}, "notes_on_the_results": {"notes": ["What a shell has below the lowest energy that is counted, as in the 2s bands of N, O and F, is left out, so its count can be short. That limit may run through a band here, so the marks and centres of Te 5p may depend on it.", "Within 1.5 eV of the Fermi level the density of states, per eV and atom and averaged over about 0.1 eV, is highest (0.31) at +1.25 eV. It stays above half of that from +1.02 to +1.48 eV. Unaveraged, it is under 0.002, as in a gap or a very light band, from about −3.08 to −1.38 eV.", "The remaining notes are on the crystal's structure and ground state.", "The ground state's Fermi level lies about 1.4 eV above a gap of about 1.7 eV, with 1 electron between them for every 18 atoms.", "By the formula's charges, its Te has a partly filled s shell, so in the real crystal those ions may split into two valences and open a gap. In our tests BaBiO₃, SrBiO₃ and BiO₂ were metals with one Bi site, but had gaps in lower forms with two."]}, "run_times": {"this_property": ["Our DFT code, r²SCAN single point with density of states, 2 runs (18 atoms, 6×6×6 k-mesh, 11×11×11 k-mesh for the density of states): 29 to 44 s each on 16 vCPUs (Intel Xeon).", "Of these, the runs added for the analysis of the shells (methods run: r²SCAN) used 12 vCPU-minutes.", "Of these, the runs added for the analysis of the Fermi level (methods run: r²SCAN) used 7.7 vCPU-minutes.", "A calculation may also rest on runs that weren't added for it."]}}